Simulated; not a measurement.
{"formula": "Ti2VMo3", "space_group": "Cmmm", "property": "plasma frequency and Fermi velocity", "method": {"name": "r²SCAN", "program": "The DFT code and BoltzTraP2 26.3.1", "known_error": "In our tests on 28 metals, its plasma frequencies missed the measured ones by 13% in the median and were mostly too high, most of all in the magnets Fe and FeSn, at 1.7 and 2.6 times the measured."}, "notes": ["BoltzTraP2 interpolated the bands from 10208 irreducible k-points. The sums over the Fermi surface are at 300 K, without spin–orbit coupling. The plasma frequency is Drude's, unscreened. All electrons are taken to have one mean free path λ, which isn't calculated. Correlations that make electrons heavier are left out."], "values": {"plasma_frequency_eV": 5.92, "rms_fermi_velocity_1e5_m_per_s": 3.71, "resistivity_times_mean_free_path_1e-16_ohm_m2": 5.92, "lowest_plasma_frequency_eV": 5.32, "highest_plasma_frequency_eV": 6.6, "resistivity_times_mean_free_path_along_best_axis_1e-16_ohm_m2": 4.84, "resistivity_times_mean_free_path_along_worst_axis_1e-16_ohm_m2": 7.01}, "structure": {"cell": {"a": 4.469, "b": 12.983, "c": 6.297}, "sites": [["Ti", "2a", 0, 0, 0], ["Ti", "2d", 0, 0, 0.5], ["Ti", "4i", 0, 0.3337, 0], ["V", "4j", 0, 0.3332, 0.5], ["Mo", "4l", 0, 0.5, 0.2572], ["Mo", "8n", 0, 0.1705, 0.2598]], "relaxed_in": "r²SCAN", "starting_structure": "a calculated one from the Alexandria database"}, "ground_state": {"method": "r²SCAN", "program": "dft", "energy_above_hull_meV_per_atom": 83, "magnetic_order": "none"}, "notes_on_the_results": {"notes": ["The plasma frequency is 6.60 eV along c, 5.77 along b and 5.32 along a, with a root mean square of 5.92. On their own k-mesh, these sums have 1.49 states per eV and atom at the Fermi level.", "The resistivity times λ is 4.84 × 10⁻¹⁶ Ω m² along c, 6.34 along b and 7.01 along a, with a harmonic mean of 5.92."]}, "run_times": {"this_property": ["r²SCAN single point with band energies, 23 runs (12 atoms, 270 k-points): from 11 s (bands at 83 k-points) to 56 s (bands at 1,134 k-points) on 16 vCPUs (AMD EPYC), summing to 11 min.", "BoltzTraP2, band interpolation and Boltzmann transport, 4 runs (12 atoms): from 7 s (13 bands, 83 irreducible k-points) to 18 s (14 bands, 1,283 irreducible k-points) on 4 vCPUs (AMD EPYC), summing to 43 s.", "BoltzTraP2, band interpolation and Boltzmann transport, 2 runs (12 atoms, 14 bands): 75 s (3,531 irreducible k-points) and 5.8 min (10,208 irreducible k-points) on 32 vCPUs.", "Together these used 6.7 vCPU-hours."]}}